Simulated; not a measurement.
{"formula": "Zr2WRu5B2", "space_group": "P4/mbm", "property": "Bader charges", "method": {"name": "r²SCAN, with Bader's analysis of the density", "program": "our DFT code", "known_error": "In our tests on over 100 crystals, our DFT code's and VASP's mean charges of an element differed by 0.01 e in the median, and by about 0.3 e at most, in perchlorates, where our DFT code's match a calculation with all the electrons."}, "notes": ["Sites are numbered by element in the order of the structure's list, and are given only where an element's atoms differ by 0.05 e or more.", "A Bader charge is not an oxidation state: in a salt it's usually smaller, and in an alloy it also counts how the atoms share the space.", "Our own script averages the atoms' charges, and gives any maximum of the density on a bond between two like atoms of a non-metal or metalloid to those atoms.", "Electrons between the atoms, as in an electride, count as an atom's unless the density has a maximum there.", "The values leave out spin–orbit coupling."], "values": {"mean_charges_e": {"Zr": 1.72, "W": 0.7, "Ru": -0.67, "B": -0.38}, "charges_of_unlike_sites_e": {"Ru1": -0.53, "Ru2": -0.71}, "mean_basin_volumes_Å3": {"Zr": 12.3, "W": 14.5, "Ru": 16.3, "B": 7.9}}, "structure": {"cell": {"a": 9.433, "c": 3.062}, "sites": [["Zr", "4g", 0.1758, 0.6758, 0], ["W", "2a", 0, 0, 0], ["Ru", "2c", 0, 0.5, 0.5], ["Ru", "8j", 0.0705, 0.2162, 0.5], ["B", "4g", 0.3793, 0.8793, 0]], "relaxed_in": "r²SCAN", "starting_structure": "a calculated one from the Alexandria database"}, "ground_state": {"method": "r²SCAN", "program": "our DFT code", "energy_above_hull_meV_per_atom": 0, "magnetic_order": "none"}, "run_times": {"this_property": ["Our DFT code, r²SCAN single point with Bader charges (20 atoms, 324 k-points): 34 s on 16 vCPUs (Intel Xeon)."]}}